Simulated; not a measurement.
{"formula": "PbAc3Te2", "space_group": "Immm", "property": "orbital make-up of the electronic states", "method": {"name": "r²SCAN+rVV10, with Löwdin's projections of the states", "program": "our DFT code", "known_error": "In our tests on 61 crystals, our DFT code and VASP agreed within 0.05 eV on a centre and 1 point on a share nine times in ten, but another choice of orbitals often changes a share by 10 to 60% of itself, and typically moves a centre by 0.1 eV, or by 0.3 for an early metal's d and 0.7 for a metal's p."}, "notes": ["Our DFT code projects the states on free atoms' orbitals, made orthogonal by Löwdin's method, and our own script averages over energy, so counts and shares are approximate.", "A shell's centre is the mean energy of the middle 80% of its filled states, over all its element's atoms, and its marks are the means around their 10% and 90% points. Its count includes its share of the bonds, so a formally empty shell has one too.", "Energies are from the Fermi level, and states are counted down to −12 eV, or −17 for Pb 6s, Pb 6p, Ac 6d, Te 5s and Te 5p. A shell may have gaps between its marks, so its centre is a mean and needn't be a level. Weight in a distant band can pull a mark far out, and the centre too.", "Densities of states are of both spins, and are converged to about 5%, except beside narrow peaks and in dips. Those at the Fermi level are averaged over about 0.1 eV, so beside a steep edge they take in its tail.", "The rest of the states lies in shells that aren't named, such as most elements' outer s, or in no orbital, as between the atoms. Most metals' empty p shells aren't projected on, so their neighbours' counts and shares take in part of that weight.", "The d shell of Ac is wide enough to take in part of the neighbours' states, so its weight in the filled states and at the Fermi level can be too high.", "The f shell of Ac is empty in the free atom, so its count is mixed in from other states, and its weight in the filled states and at the Fermi level depends much on the projection.", "These states are calculated without spin–orbit coupling, which would split Pb 6p and Te 5p."], "values": {"filled_shells": {"Pb 6s": {"electrons_per_atom": 1.4, "centre_eV": -8.44, "lower_mark_eV": -9.1, "upper_mark_eV": -8.0}, "Pb 6p": {"electrons_per_atom": 3.1, "centre_eV": -1.55, "lower_mark_eV": -5.4, "upper_mark_eV": -1.0}, "Ac 6d": {"electrons_per_atom": 2.1, "centre_eV": null, "lower_mark_eV": null, "upper_mark_eV": -0.6}, "Ac 5f": {"electrons_per_atom": 0.3, "centre_eV": -3.01, "lower_mark_eV": -7.2, "upper_mark_eV": -0.7}, "Te 5s": {"electrons_per_atom": 1.6, "centre_eV": -12.14, "lower_mark_eV": -13.0, "upper_mark_eV": -11.9}, "Te 5p": {"electrons_per_atom": 4.4, "centre_eV": -3.93, "lower_mark_eV": -4.8, "upper_mark_eV": -3.2}}, "states_at_the_fermi_level_per_eV_per_atom": 0.34, "mean_states_per_eV_per_atom_in_ranges_from_the_fermi_level": {"−1.5 to 0 eV": 0.45, "−0.3 to 0 eV": 0.29, "0 to 0.3 eV": 0.4, "0 to 1.5 eV": 0.62}, "shares_at_the_fermi_level_percent": {"Ac 6d": 74, "Ac 5f": 10, "Pb 6p": 7, "Te 5p": 5, "the rest": 4}, "states_at_the_fermi_level_per_eV_per_atom_of_its_element": {"Pb 6s": 0.002, "Pb 6p": 0.14, "Ac 6d": 0.5, "Ac 5f": 0.07, "Te 5s": 0.003, "Te 5p": 0.047}}, "structure": {"cell": {"a": 4.807, "b": 6.739, "c": 14.293}, "sites": [["Pb", "2a", 0, 0, 0], ["Ac", "2d", 0.5, 0, 0.5], ["Ac", "4j", 0.5, 0, 0.1608], ["Te", "4i", 0, 0, 0.332]], "relaxed_in": "r²SCAN+rVV10", "starting_structure": "a calculated one from the Alexandria database"}, "ground_state": {"method": "r²SCAN+rVV10", "program": "our DFT code", "energy_above_hull_meV_per_atom": 0, "magnetic_order": "none"}, "notes_on_the_results": {"notes": ["Part of Ac 6d lies far down, among the s bands, which pull its lower mark down to −9.6 eV, and can pull its centre too, which comes out at −3.03 eV, so neither is given as a value.", "Within 1.5 eV of the Fermi level the density of states, per eV and atom and averaged over about 0.1 eV, is highest (1.22) at the lower end of that range. Within 1.5 eV of the Fermi level it is lowest (0.15) at −0.65 eV."]}, "run_times": {"this_property": ["Our DFT code, r²SCAN+rVV10 single point with density of states (6 atoms, 8×8×8 k-mesh, 15×15×15 k-mesh for the density of states): 78 s on 16 vCPUs (Intel Xeon)."]}}